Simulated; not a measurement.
{"formula": "La2PtAg", "space_group": "P2_1/m", "property": "optical response and colour of a metal", "method": {"name": "r²SCAN", "program": "dft", "known_error": "In our tests on 21 metals, its reflectance near 633 nm missed the measured one by 4 percentage points in the median, but by 19 to 28 in copper, TiN and AuAl₂, and in an earlier test by 38 in VN."}, "notes": ["The spectrum is that of independent particles, without local fields or spin–orbit coupling. The free electrons' damping isn't calculated, but taken as 0.1 eV. The transitions between bands are smeared by 0.1 eV, and their lifetimes, which would smooth peaks and dips, are left out.", "A reflectance is a flat surface's at normal incidence, and the colour is that of its mirror reflection in daylight. They and ε are means over polarisations. The film is free-standing and has that mean ε, and the sunlight is AM1.5G. The sphere is far smaller than the wavelength, and a value for a range is a mean over photon energy. The dip is the lowest clear local minimum from 390 to 750 nm, and its place is only rough.", "r²SCAN puts the filled d bands of Ag too high, so any transitions from them begin too low, in a true metal by some tenths of an eV. r²SCAN misplaces the f levels of La, so the transitions from or to them are unreliable.", "The lowest plasmon is taken as the first energy at which ε₁ rises through zero with an ε₂ under 2, or under 5 if that zero is sharp. The strongest peak of energy loss can lie far higher. Over 8 eV ε₁ often grazes zero, so the plasmon can be many eV wide, and another zero could have counted. Its energy hasn't been tested against measurement."], "caution": "The crystal's structure or ground state is in some doubt; see the notes after the results.", "structure": {"cell": {"a": 6.016, "b": 4.681, "c": 8.21, "beta": 109.37}, "sites": [["La", "2e", 0.2238, 0.25, 0.1623], ["La", "2e", 0.2377, 0.25, 0.7083], ["Pt", "2e", 0.6914, 0.25, 0.046], ["Ag", "2e", 0.6544, 0.25, 0.5382]], "relaxed_in": "r²SCAN", "starting_structure": "a guess, made by putting other elements into another crystal's structure, and relaxing or resizing it with learned potentials"}, "values": {"unscreened_plasma_energy_of_free_electrons_eV": 3.79, "least_unscreened_plasma_energy_over_polarisations_eV": 3.01, "polarisation_of_plasmon_and_onset": "in the direction in which the crystal conducts best", "lowest_plasmon_eV": 11.57, "interband_onset_eV": null, "reflectance_percent": {"450 nm": 39, "550 nm": 45, "633 nm": 53, "650 nm": 54}, "permittivity_at_633_nm": {"ε1": -4.0, "ε2": 11}, "dip_in_reflectance": {"wavelength_nm": 480, "reflectance_percent": 37}, "interband_ε2": {"0.5 eV": 66, "0.75 eV": 38, "1 eV": 31, "1.25 eV": 22, "1.5 eV": 17, "2 eV": 10, "3 eV": 9.8, "5 eV": 6.4}, "plasmonic_quality_−ε1/ε2_at_633_nm": 0.38, "colour_CIELAB": {"L*": 73, "a*": 6, "b*": 8, "C*": 10}, "sunlight_absorbed_by_an_opaque_piece_percent": 42, "daylight_through_a_10_nm_film_percent": 43, "width_of_hyperbolic_range_eV": 0.0, "absorption_of_a_small_sphere_in_water_um2_per_um3": {"400 to 700 nm": 24, "700 to 1350 nm": 6.9}, "mean_interband_ε2_from_800_to_2500_nm": 32}, "ground_state": {"method": "r²SCAN", "program": "dft", "energy_above_hull_meV_per_atom": 0, "magnetic_order": "none"}, "notes_on_the_results": {"notes": ["The free electrons' plasma energy is 3.79 eV (4.3 along b, 3.9 at 32° from a and 3.0 at 13° from c). The plasmon is given for light polarised in the direction in which the crystal conducts best. That polarisation's ε₁ first rises through zero at 2.34 eV, but with an ε₂ of 8.0 that is too damped to count as a plasmon. The lowest zero that is sharp, or has little loss, is the plasmon at 11.57 eV.", "Up to 8 eV, the mean ε₂ of the transitions between bands has a local peak of 10 at 2.9 eV. For light polarised in the direction in which the crystal conducts best, the ε₂ of the transitions between bands is already over 1 at 0.3 eV, the lowest energy that is looked at, so no onset is given. A clear window, in which it stays under 1 just above the plasmon, is looked for only where the plasmon lies under 5 eV.", "At 633 nm, by axis, ε is −6.2 + 10i at 35° from c, −4.8 + 12i at 54° from a and −1.1 + 9.3i along b. Depending on the polarisation, the reflectance runs from 44 to 58%, a contrast of 14 points.", "Between 0.5 and 5 eV, a small sphere of it in water absorbs with its most prominent peak at 2.38 eV, where its cross-section for each volume is 27 μm² per μm³ and ε is −0.86 + 7.4i for the polarisation that absorbs most. By 5 eV that cross-section has risen further, to 68. The sphere's plasmon needs ε₁ near −3.5 and a small ε₂.", "From 2.76 eV to 3.58 eV, ε₁ is negative for one polarisation and positive for another, and that is the widest of several such stretches. But to count as hyperbolic it has to be larger in size than ε₂ in both, and no such range is 0.05 eV wide. Within that stretch it comes nearest at 2.92 eV, where ε is −2.3 + 11i nearly perpendicular to the bc plane and 2.2 + 10i along b.", "The remaining notes are on the crystal's structure and ground state.", "Learned potentials relaxed some other structures of this formula and put them higher, and DFT didn't calculate them, so one may still be lower."]}, "run_times": {"this_property": ["r²SCAN single point with independent-particle optics (8 atoms, 270 k-points, 135-point k-mesh for the optics, 178 bands, k·p interpolation between the k-points): 2.9 min on 4 vCPUs (AMD EPYC)."]}}